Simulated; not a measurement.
{"material": "amorphous Ta₄₂Hf₃₀Sr₁₅Zr₁₃ oxide", "family": "amorphous high-κ oxides", "design": {"base": "Ta", "second": "Sr", "second_percent": 15, "third": "Zr", "third_percent": 13, "fourth": "Hf", "fourth_percent": 30, "nitrogen": 0}, "nominal_atomic_percent": {"Hf": 9.8, "O": 67.32, "Sr": 4.9, "Ta": 13.73, "Zr": 4.25}, "method": "One cell of this glass, which learned potentials quenched from the melt and DFT then relaxed. One cell's values scatter about the glass's. Springs kept the hot anions from pairing. So fast a quench leaves more disorder than a real glass has, and the composition may really crystallise or unmix. VASP then calculated the cells in r²SCAN+rVV10 at one k-point, without spin. A learned potential proposes how the ions follow a strain or a field, and directions in which it slides are pinned. That can leave one cell's modulus a fifth too high. The moduli are Voigt's averages, an upper bound. Neighbours are counted within 1.32 times the cation's usual distance to its three nearest anions, and their means are over the cations. The mean bond length averages each kind of bond's median. The formation energy is from the elements' crystals and molecules, with no correction. The electrons' responses are plain r²SCAN's. The spectrum is of independent electrons on a finer mesh, with the empty bands raised by HSE06's shift. Tauc's line is fitted where α is 30,000 to 200,000 per cm, and no gap is given where it ends well below the cells' lowest transitions. The index is at 633 nm, from ε∞ in a finite field, with that spectrum's dispersion.", "check_against_measurements": {"summary": "Against measurements on dense films and bulk glasses of oxides and oxynitrides, this method's mean error, and its root-mean-square error in a change, were: density 1% low and 5% (45 cases); Young's modulus 18% low and 21% (29 cases); index 1% high and 3% (34 cases); dielectric constant κ 3% low and 37% (76 cases); Tauc gap 13% low and 23% (31 cases, and 1 with no value). Over amorphous materials of all sorts, they were 1% high and 2% for 50 bond lengths, and 1% high and 13% for 53 coordination numbers. No formation energy or thermal conductivity was compared.", "properties": {"density": {"bar": "met", "least_change_taken_as_resolved": "12%"}, "Young's modulus": {"bar": "missed, with an error in a change of 21% (23% among films), against a bar of 11% and 64% for predicting no change", "least_change_taken_as_resolved": "26%"}, "refractive index": {"bar": "missed, with an error in a change of 4.1% among films, against a bar of 3.5% and 19% for predicting no change", "least_change_taken_as_resolved": "7%"}, "dielectric constant κ": {"bar": "missed, with an error in a change of 37% (45% among films), against a bar of 15% and 90% for predicting no change", "least_change_taken_as_resolved": "57%"}, "Tauc gap": {"bar": "missed, with an error in a change of 23%, against a bar of 9% and 39% for predicting no change", "least_change_taken_as_resolved": "26%"}, "mean bond length": {"bar": "missed, with an error in a change of 2.7% among films, against a bar of 2% and 22% for predicting no change", "least_change_taken_as_resolved": "4%"}, "mean coordination number": {"bar": "missed, with an error in a change of 13% (15% among films), against a bar of 10% and 69% for predicting no change", "least_change_taken_as_resolved": "17%"}}}, "atoms_in_the_cell": {"Hf": 10, "O": 70, "Sr": 5, "Ta": 14, "Zr": 5}, "density_g_per_cm3": 7.263, "youngs_modulus_gpa": 70.298, "mean_coordination": 6.118, "mean_bond_length_angstrom": 2.146, "formation_energy_ev_per_atom": -3.368, "static_dielectric_constant": 15.415, "refractive_index": 2.014, "tauc_gap_ev": 4.979, "bulk_modulus_gpa": 40.424, "shear_modulus_gpa": 29.045, "electronic_dielectric_constant": 3.92, "hse06_gap_between_levels_at_gamma_ev": 4.82, "failures": [], "structure_from_the_learned_potential": {"cubic_cell_side_angstrom": 11.367, "positions_angstrom": {"Hf": [[3.125, 1.827, 1.526], [8.119, 4.544, 9.376], [6.977, 10.425, 9.009], [9.613, 10.271, 0.067], [6.485, 10.769, 1.606], [1.345, 5.354, 5.988], [3.328, 7.213, 7.62], [3.259, 9.755, 2.003], [6.453, 1.75, 7.204], [11.197, 5.599, 8.936]], "O": [[7.357, 2.009, 5.381], [2.407, 3.865, 7.414], [2.287, 1.375, 6.006], [10.447, 7.782, 1.927], [6.555, 3.709, 3.347], [0.216, 0.177, 4.58], [0.688, 2.062, 8.64], [1.854, 2.335, 11.326], [0.963, 4.406, 10.114], [9.574, 5.824, 10.189], [4.431, 1.905, 11.128], [1.316, 1.749, 2.941], [11.026, 3.293, 1.279], [7.633, 1.327, 1.128], [7.572, 3.526, 7.565], [0.148, 9.526, 11.172], [2.215, 8.902, 8.094], [9.492, 1.595, 7.223], [4.894, 1.249, 5.709], [4.949, 3.821, 5.449], [3.03, 6.377, 5.754], [8.102, 9.725, 1.283], [8.546, 5.886, 7.741], [3.551, 4.402, 10.065], [2.917, 7.878, 1.23], [10.837, 2.836, 5.375], [11.192, 10.695, 8.604], [4.411, 0.085, 1.476], [6.513, 0.428, 3.356], [2.106, 3.697, 4.864], [7.125, 6.349, 9.8], [7.66, 8.755, 8.026], [0.873, 5.84, 1.363], [5.467, 6.81, 4.258], [6.711, 9.375, 4.625], [3.87, 7.241, 9.723], [10.215, 1.127, 11.169], [7.025, 11.218, 7.133], [0.773, 7.165, 10.303], [4.25, 2.3, 3.16], [5.288, 6.316, 0.316], [6.87, 1.358, 9.127], [10.477, 7.624, 8.293], [2.79, 0.656, 9.376], [9.913, 3.7, 8.734], [5.288, 9.037, 1.62], [4.917, 5.806, 7.959], [4.922, 10.722, 8.84], [8.707, 6.131, 3.391], [3.42, 9.723, 11.068], [4.572, 8.561, 6.589], [1.497, 6.318, 7.819], [10.984, 4.85, 6.957], [6.202, 3.965, 10.079], [8.755, 11.001, 9.765], [8.706, 4.376, 5.269], [9.741, 8.732, 4.629], [2.749, 3.897, 1.683], [8.589, 4.34, 1.476], [3.783, 9.601, 3.928], [6.092, 8.817, 10.356], [9.204, 2.444, 3.021], [4.45, 2.364, 7.932], [8.438, 3.012, 10.758], [10.272, 11.149, 1.967], [6.153, 11.279, 10.99], [9.07, 8.458, 10.511], [2.015, 0.017, 1.472], [1.207, 9.373, 2.663], [0.254, 6.343, 4.561]], "Sr": [[8.513, 10.867, 5.219], [6.639, 5.577, 6.172], [8.176, 6.891, 0.851], [3.976, 5.035, 3.443], [3.318, 10.767, 7.06]], "Ta": [[4.156, 11.337, 10.431], [8.602, 7.457, 8.937], [5.135, 8.547, 4.778], [0.536, 11.133, 2.728], [4.986, 5.474, 9.842], [9.331, 2.407, 0.988], [10.205, 7.263, 3.724], [3.586, 2.884, 6.328], [0.975, 2.005, 4.791], [8.378, 4.095, 3.364], [1.17, 4.144, 0.637], [4.702, 8.09, 11.278], [9.529, 3.479, 6.812], [5.856, 1.959, 4.165]], "Zr": [[0.499, 8.885, 9.116], [10.408, 1.088, 8.998], [2.393, 2.717, 9.366], [6.538, 2.056, 10.883], [0.88, 7.78, 0.831]]}}, "structure_relaxed_by_dft": {"cubic_cell_side_angstrom": 11.312, "positions_angstrom": {"Hf": [[3.094, 1.8, 1.525], [8.106, 4.493, 9.39], [6.936, 10.354, 8.99], [9.577, 10.229, 0.08], [6.452, 10.668, 1.639], [1.374, 5.372, 5.928], [3.35, 7.186, 7.6], [3.223, 9.693, 2.064], [6.425, 1.744, 7.183], [11.152, 5.597, 8.852]], "O": [[7.325, 2.016, 5.359], [2.393, 3.864, 7.377], [2.273, 1.365, 5.932], [10.389, 7.815, 1.82], [6.492, 3.673, 3.279], [0.163, 0.181, 4.602], [0.694, 2.035, 8.57], [1.829, 2.313, 11.267], [0.996, 4.41, 10.013], [9.529, 5.838, 10.14], [4.399, 1.862, 11.103], [1.203, 1.76, 2.912], [10.945, 3.367, 1.185], [7.65, 1.251, 1.14], [7.485, 3.538, 7.587], [0.167, 9.516, 11.072], [2.236, 8.88, 8.039], [9.345, 1.661, 7.22], [4.878, 1.246, 5.714], [4.942, 3.803, 5.41], [3.076, 6.376, 5.708], [8.056, 9.614, 1.272], [8.585, 5.785, 7.69], [3.539, 4.341, 10.11], [2.917, 7.803, 1.291], [10.719, 2.835, 5.374], [11.055, 10.664, 8.475], [4.39, 0.051, 1.487], [6.492, 0.445, 3.339], [2.079, 3.694, 4.829], [7.07, 6.298, 9.697], [7.573, 8.679, 7.971], [0.891, 5.833, 1.352], [5.521, 6.781, 4.196], [6.696, 9.389, 4.555], [3.867, 7.19, 9.718], [10.266, 1.066, 11.148], [7.006, 11.16, 7.118], [0.768, 7.15, 10.197], [4.159, 2.24, 3.206], [5.283, 6.239, 0.382], [6.718, 1.321, 9.107], [10.431, 7.601, 8.195], [2.773, 0.609, 9.35], [9.91, 3.716, 8.7], [5.245, 8.949, 1.722], [4.864, 5.719, 7.956], [4.887, 10.579, 8.824], [8.756, 6.098, 3.275], [3.384, 9.637, 11.079], [4.651, 8.486, 6.568], [1.518, 6.307, 7.757], [10.943, 4.87, 6.868], [6.21, 3.932, 10.143], [8.683, 11.012, 9.762], [8.588, 4.402, 5.213], [9.702, 8.706, 4.563], [2.758, 3.861, 1.674], [8.419, 4.262, 1.372], [3.733, 9.589, 3.998], [6.084, 8.747, 10.412], [9.225, 2.486, 3.0], [4.373, 2.335, 7.913], [8.471, 2.845, 10.616], [10.158, 11.088, 1.998], [6.122, 11.192, 10.972], [9.031, 8.456, 10.397], [1.997, 0.003, 1.534], [1.17, 9.297, 2.697], [0.32, 6.363, 4.482]], "Sr": [[8.523, 10.868, 5.21], [6.573, 5.593, 6.186], [8.083, 6.935, 0.828], [3.993, 5.043, 3.382], [3.351, 10.723, 6.987]], "Ta": [[4.133, 11.238, 10.413], [8.573, 7.403, 8.862], [5.146, 8.512, 4.734], [0.486, 11.067, 2.76], [4.976, 5.416, 9.845], [9.327, 2.343, 0.969], [10.22, 7.274, 3.63], [3.55, 2.87, 6.27], [0.919, 2.024, 4.768], [8.32, 4.107, 3.281], [1.206, 4.146, 0.581], [4.666, 8.013, 11.303], [9.441, 3.56, 6.771], [5.822, 1.969, 4.147]], "Zr": [[0.487, 8.9, 9.016], [10.32, 1.135, 8.951], [2.407, 2.68, 9.293], [6.513, 2.006, 10.881], [0.886, 7.748, 0.774]]}}, "run_times": ["melt and quench on the learned potential PET-MAD-S 1.6 (with VASP's single points, to correct its pressure), 6 runs (101 to 104 atoms): 3,739 to 4,314 s each on 4 vCPUs (Intel Xeon).", "r²SCAN+rVV10 relaxation in VASP, 6 runs (101 to 104 atoms): 425 to 2,055 s each on 16 vCPUs (AMD EPYC, Intel Xeon).", "r²SCAN response to a field in VASP, 4 runs (101 to 104 atoms): 1,502 to 2,838 s each on 16 vCPUs (AMD EPYC, Intel Xeon).", "r²SCAN+rVV10 force constants in VASP, 4 runs (101 to 104 atoms): 664 to 1,543 s each on 16 vCPUs (AMD EPYC).", "r²SCAN+rVV10 elastic constants in VASP, 6 runs (101 to 104 atoms): 869 to 2,617 s each on 16 vCPUs (AMD EPYC, Intel Xeon).", "HSE06 levels in VASP, 4 runs (101 to 104 atoms): 237 to 562 s each on 16 vCPUs (AMD EPYC, Intel Xeon).", "r²SCAN optical spectrum in VASP, 4 runs (101 to 104 atoms): 622 to 1,370 s each on 16 vCPUs (AMD EPYC, Intel Xeon)."]}